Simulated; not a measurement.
{"material": "amorphous SiO₂/largely crystalline HfO₂ with an oxide layer of C, at 10.9×10¹⁴ cations/cm²", "family": "thinner and thicker dipole layers between amorphous silica and largely crystalline hafnia", "design": {"dopant": "C", "codopant": null, "share": 50, "cations": 12}, "added_cations_1e14_per_cm2": {"C": 10.88}, "method": "Learned potentials made this structure. NEP89 quenched the two films, and PET-MAD relaxed them, and then, with every mass set to 25 u, melted the middle of the stack at 5000 K, held it at 3200 K for 4.5 ps, cooled it to 1400 K in 9 ps and then to 100 K, and relaxed it. r²SCAN at 500 eV (PAW, Γ point, dipole correction) then relaxed it for up to 12 steps, towards 0.12 eV/Å. Atoms tagged 0 stayed where the potentials put them, and those tagged 2 moved as one body. The undoped stacks' and crystalline oxides' values were calculated beforehand in the DFT code, with the same PAW files. A threshold shift is the vacuum step of a blank, which is the same stack with a layer of HfO₂, less this stack's. In trials with C alone, at eight cations a cell, no chain of bonds joined the silica to the hafnia in 12 of 16 cells. The shift of such a cell is that of two separate faces with the oxide between them, and not of a bonded gate stack. About half of the carbon was free CO₂. The blank's layer has as many cations as this one. What HSE06 adds to the blank is taken from a blank with eight. No cell was tested for whether bonds still join the silica to the hafnia.", "check_against_measurements": "At this dose the method failed its check. With La, Al and Y, mean shifts from the blank were 0.37 V off, where predicting no shift gives 0.29, though the three came out in the measured order. From the stack with no layer, which wasn't the check's zero, they were 0.20 V off. The measured values were interpolated or scaled from other doses, and the other elements and quantities are unchecked at this one. No measured shift was compared for C.", "limits": "There is no silicon channel, gate metal or fixed charge, and the layer was put at the interface by hand. The potentials have no explicit long-range electrostatics. PET-MAD's energies favour large dipoles more than r²SCAN's do, so it probably exaggerates differences between layers. The slab's free faces can set its gap. The melt's height is fixed by an assumed volume for each oxide, which the added thickness mostly repeats.", "note": "This is one small glass. Its step scatters from glass to glass by 0.6 to 1.2 V, depending on the layer, so only the mean of many is a prediction. A state's shares are as the DFT code divides it among the atoms, and another division would give other shares.", "zero_of_the_shifts": "The blank only adds HfO₂ to HfO₂, which should shift nothing, yet its vacuum step lies 0.41 ± 0.05 V from that of the stack with no layer, for an unknown cause. So the zero of these shifts is unsure by about that much, and those from the blank were mostly more negative than the measured ones.", "r2SCAN": {"vacuum_step_hafnia_less_silica_eV": 0.656, "slab_gap_eV": 3.133, "highest_filled_state_shares": {"O": 0.95, "Si": 0.0, "Hf": 0.05, "C": 0.0}, "lowest_empty_state_shares": {"O": 0.62, "Si": 0.35, "Hf": 0.0, "C": 0.03}, "threshold_shift_V": -2.602, "largest_force_left_eV_per_angstrom": 0.464, "dopants": {"C": {"effective_coordination_number": 2.07, "oxygen_bond_angstrom": 1.171, "share_of_its_oxygens_on_Si": 0.0, "share_of_its_oxygens_on_Hf": 0.28}}, "Si_O_Si_bridges": 47, "oxygens_on_one_Si": 1, "O_O_bonds": 0}, "structure_from_the_learned_potentials": {"cell_angstrom": [10.5, 10.5, 32.0], "elements": "O O O O O Si O Si O O O O Si O Si O Si O Si O O O O Si O Si Si Si O Si O O O Si O Si Si O Si Si O O Si O O Si O Si O O O O O O O Si Si O O O O Si O O O O O O Si O O Si O O O O Hf O Hf Hf Hf Hf O O O O O O O Hf O O O O O O Hf O Hf Hf O O O O O O Hf O O O O Hf O Hf O O O Hf O Hf O O O O Hf O O O O O Hf Hf Hf O O Hf Hf O O Hf O Hf Hf Hf O O C C C C C O O C O O O O O O O C C C O O O O C O O O O C O O O C O O", "tags": "111010001010100110011111111010010001111111010010001100111010000001000010112111222221212221211121221211112122112121212222221122122212111112112112111111111111111111111111111111111111", "positions_angstrom": [[3.59, 2.018, 10.042], [2.831, 7.852, 9.935], [7.528, 5.529, 14.35], [7.817, 4.798, 7.919], [10.243, 3.818, 12.096], [1.522, 1.25, 6.169], [5.402, 3.393, 7.662], [4.64, 0.647, 6.3], [6.433, 10.116, 12.741], [2.52, 8.545, 5.349], [3.939, 4.762, 9.675], [1.077, 5.396, 6.649], [4.24, 0.696, 9.322], [9.558, 6.74, 7.881], [8.636, 4.002, 6.763], [9.55, 0.737, 8.988], [4.063, 7.811, 11.025], [3.071, 0.876, 6.055], [10.462, 2.067, 8.522], [4.048, 9.036, 12.106], [10.16, 6.67, 12.23], [5.506, 7.988, 10.304], [4.105, 1.163, 12.522], [10.494, 5.283, 11.365], [9.487, 1.155, 11.468], [9.273, 8.047, 12.071], [4.981, 10.376, 12.014], [1.106, 8.886, 6.066], [7.514, 6.96, 9.2], [4.436, 5.568, 5.667], [0.708, 10.421, 5.606], [0.402, 2.792, 9.867], [4.964, 9.688, 5.666], [10.241, 6.297, 6.461], [1.336, 2.779, 5.563], [7.693, 10.036, 13.765], [3.152, 5.05, 11.071], [7.741, 9.633, 10.022], [3.158, 2.172, 11.633], [9.176, 10.413, 10.343], [3.856, 6.364, 11.737], [9.46, 5.283, 10.103], [2.011, 4.146, 6.195], [9.976, 9.103, 11.005], [1.316, 8.785, 7.693], [4.153, 4.334, 8.147], [1.583, 1.815, 11.939], [5.995, 3.208, 6.138], [0.04, 7.7, 5.683], [4.352, 5.691, 7.288], [1.553, 5.334, 10.907], [8.871, 8.994, 13.37], [7.597, 3.036, 6.032], [9.241, 5.176, 5.794], [2.938, 10.258, 9.162], [0.131, 2.365, 11.423], [7.114, 8.104, 10.247], [9.753, 3.099, 7.504], [7.79, 7.573, 11.624], [5.626, 4.54, 5.273], [3.855, 8.33, 7.587], [4.02, 8.399, 5.958], [4.667, 7.1, 5.222], [5.421, 1.825, 5.534], [1.115, 1.322, 7.714], [5.288, 0.177, 10.445], [2.792, 3.655, 7.549], [5.012, 0.698, 7.884], [2.661, 8.774, 8.61], [3.067, 4.83, 5.153], [3.379, 3.735, 11.992], [8.626, 5.834, 8.849], [7.45, 8.015, 21.133], [5.75, 3.054, 22.964], [2.237, 2.037, 26.845], [6.64, 9.92, 18.093], [4.026, 9.446, 22.686], [5.746, 8.302, 22.981], [7.486, 8.435, 26.418], [2.235, 5.848, 25.323], [0.486, 8.436, 26.421], [0.487, 3.184, 26.42], [7.487, 6.962, 25.03], [2.245, 3.029, 22.984], [0.486, 9.686, 24.836], [0.487, 0.186, 21.231], [0.487, 1.713, 25.031], [5.737, 7.29, 26.844], [0.487, 4.436, 24.838], [5.757, 6.824, 21.549], [9.234, 9.729, 26.792], [4.068, 8.033, 21.111], [2.136, 5.571, 23.014], [9.251, 5.585, 23.166], [9.235, 2.037, 26.844], [9.249, 3.014, 23.037], [3.987, 8.434, 26.422], [7.485, 1.712, 25.03], [5.758, 1.597, 21.526], [5.736, 5.848, 25.322], [5.862, 1.324, 19.16], [2.329, 8.322, 22.93], [5.736, 5.582, 23.197], [7.429, 5.524, 21.246], [2.236, 7.288, 26.847], [9.197, 8.322, 22.946], [5.735, 0.599, 25.32], [9.236, 7.288, 26.846], [5.749, 0.354, 23.155], [0.519, 7.728, 21.35], [3.984, 4.434, 24.839], [0.514, 9.325, 22.701], [7.486, 9.685, 24.835], [2.435, 6.872, 21.436], [3.984, 9.684, 24.837], [2.256, 0.344, 23.175], [2.234, 9.73, 26.795], [2.235, 0.599, 25.321], [0.486, 6.963, 25.031], [9.236, 0.6, 25.319], [5.736, 2.039, 26.845], [5.735, 4.48, 26.797], [1.906, 10.304, 14.875], [7.541, 2.726, 21.203], [7.486, 3.184, 26.421], [3.986, 1.712, 25.032], [4.076, 5.531, 21.23], [3.986, 6.961, 25.034], [7.484, 4.435, 24.837], [2.233, 4.479, 26.797], [7.501, 4.156, 22.708], [9.236, 5.849, 25.322], [7.482, 9.429, 22.688], [9.233, 0.329, 23.199], [4.834, 6.48, 16.059], [2.258, 1.55, 21.548], [4.004, 4.156, 22.687], [9.236, 4.478, 26.794], [3.998, 2.741, 21.186], [9.249, 1.538, 21.606], [5.736, 9.73, 26.794], [0.476, 4.087, 22.73], [9.096, 6.846, 21.512], [3.986, 3.184, 26.422], [3.993, 0.292, 21.203], [9.592, 3.962, 16.12], [4.989, 0.218, 15.727], [1.543, 0.849, 15.217], [2.973, 3.378, 18.391], [9.81, 8.351, 17.078], [9.261, 3.169, 16.896], [4.788, 4.449, 14.941], [8.932, 2.39, 17.692], [1.564, 6.285, 14.475], [6.838, 4.835, 17.939], [3.174, 10.175, 18.034], [1.467, 7.396, 14.787], [5.852, 6.551, 19.142], [10.443, 5.16, 21.003], [1.187, 1.898, 15.562], [9.876, 6.41, 19.33], [6.268, 0.366, 18.619], [7.328, 4.673, 13.593], [6.351, 5.687, 18.535], [0.494, 2.649, 21.224], [9.263, 7.539, 16.46], [2.987, 7.881, 18.306], [7.786, 0.402, 15.008], [4.813, 5.463, 15.498], [4.939, 1.279, 16.192], [1.568, 5.879, 19.674], [5.002, 9.646, 15.285], [7.524, 0.279, 21.207], [3.074, 9.026, 18.166], [7.125, 3.825, 12.829], [2.349, 2.516, 18.864], [1.676, 5.174, 14.156], [0.323, 5.812, 19.89], [10.358, 9.172, 17.691], [3.591, 4.225, 17.908]]}, "structure_after_r2SCAN": {"cell_angstrom": [10.5, 10.5, 32.0], "elements": "O O O O O Si O Si O O O O Si O Si O Si O Si O O O O Si O Si Si Si O Si O O O Si O Si Si O Si Si O O Si O O Si O Si O O O O O O O Si Si O O O O Si O O O O O O Si O O Si O O O O Hf O Hf Hf Hf Hf O O O O O O O Hf O O O O O O Hf O Hf Hf O O O O O O Hf O O O O Hf O Hf O O O Hf O Hf O O O O Hf O O O O O Hf Hf Hf O O Hf Hf O O Hf O Hf Hf Hf O O C C C C C O O C O O O O O O O C C C O O O O C O O O O C O O O C O O", "tags": "111010001010100110011111111010010001111111010010001100111010000001000010112111222221212221211121221211112122112121212222221122122212111112112112111111111111111111111111111111111111", "positions_angstrom": [[3.59, 2.019, 10.035], [2.832, 7.847, 9.928], [7.476, 4.768, 13.632], [7.817, 4.798, 7.919], [10.24, 3.824, 12.092], [1.522, 1.25, 6.169], [5.402, 3.393, 7.662], [4.64, 0.647, 6.3], [6.416, 10.074, 12.722], [2.52, 8.545, 5.349], [3.934, 4.767, 9.671], [1.077, 5.396, 6.649], [4.24, 0.694, 9.322], [9.558, 6.74, 7.881], [8.636, 4.002, 6.763], [9.545, 0.745, 8.985], [4.06, 7.806, 11.023], [3.071, 0.876, 6.055], [10.462, 2.067, 8.522], [4.024, 9.036, 12.089], [10.162, 6.687, 12.228], [5.508, 7.98, 10.311], [4.1, 1.166, 12.51], [10.487, 5.298, 11.373], [9.496, 1.166, 11.457], [9.274, 8.067, 12.074], [4.967, 10.37, 12.012], [1.106, 8.886, 6.066], [7.515, 6.96, 9.2], [4.436, 5.568, 5.667], [0.708, 10.421, 5.606], [0.407, 2.801, 9.86], [4.964, 9.688, 5.666], [10.241, 6.297, 6.461], [1.336, 2.779, 5.563], [7.663, 10.036, 13.76], [3.144, 5.056, 11.066], [7.74, 9.639, 10.018], [3.159, 2.173, 11.625], [9.172, 10.424, 10.342], [3.859, 6.359, 11.732], [9.452, 5.285, 10.108], [2.011, 4.146, 6.195], [9.972, 9.116, 10.997], [1.316, 8.785, 7.693], [4.153, 4.334, 8.147], [1.584, 1.823, 11.924], [5.995, 3.208, 6.138], [0.04, 7.7, 5.683], [4.352, 5.691, 7.288], [1.544, 5.341, 10.908], [8.858, 9.015, 13.362], [7.597, 3.036, 6.032], [9.241, 5.176, 5.794], [2.936, 10.258, 9.159], [0.136, 2.373, 11.414], [7.115, 8.107, 10.246], [9.753, 3.099, 7.504], [7.801, 7.58, 11.616], [5.626, 4.54, 5.273], [3.855, 8.33, 7.587], [4.02, 8.399, 5.958], [4.667, 7.1, 5.222], [5.421, 1.825, 5.534], [1.115, 1.322, 7.714], [5.282, 0.167, 10.441], [2.792, 3.655, 7.549], [5.012, 0.698, 7.884], [2.661, 8.774, 8.61], [3.067, 4.83, 5.153], [3.365, 3.739, 11.98], [8.626, 5.834, 8.849], [6.759, 8.383, 20.847], [5.045, 3.408, 22.707], [1.548, 2.38, 26.566], [6.118, 10.21, 17.993], [3.33, 9.804, 22.411], [5.047, 8.649, 22.701], [6.798, 8.777, 26.139], [1.546, 6.191, 25.044], [-0.203, 8.778, 26.141], [-0.202, 3.527, 26.141], [6.798, 7.304, 24.751], [1.55, 3.38, 22.715], [-0.203, 10.029, 24.556], [-0.182, 0.557, 20.968], [-0.202, 2.056, 24.751], [5.048, 7.632, 26.565], [-0.202, 4.779, 24.558], [5.065, 7.191, 21.283], [8.545, 10.071, 26.512], [3.365, 8.405, 20.8], [1.447, 5.918, 22.732], [8.57, 5.93, 22.863], [8.546, 2.38, 26.565], [8.554, 3.368, 22.729], [3.298, 8.777, 26.142], [6.796, 2.054, 24.751], [5.056, 1.968, 21.29], [5.047, 6.191, 25.043], [5.196, 1.644, 18.88], [1.645, 8.663, 22.663], [5.053, 5.931, 22.907], [6.743, 5.889, 20.955], [1.547, 7.63, 26.567], [8.499, 8.667, 22.671], [5.046, 0.942, 25.04], [8.547, 7.63, 26.566], [5.054, 0.697, 22.885], [-0.172, 8.125, 21.069], [3.295, 4.777, 24.56], [-0.18, 9.689, 22.432], [6.797, 10.028, 24.555], [1.739, 7.242, 21.177], [3.295, 10.027, 24.558], [1.568, 0.673, 22.901], [1.545, 10.072, 26.515], [1.546, 0.942, 25.042], [-0.202, 7.305, 24.752], [8.547, 0.942, 25.04], [5.047, 2.381, 26.566], [5.046, 4.823, 26.517], [1.415, 10.493, 14.799], [6.817, 3.106, 20.921], [6.797, 3.526, 26.141], [3.297, 2.055, 24.752], [3.384, 5.907, 20.958], [3.297, 7.304, 24.755], [6.795, 4.778, 24.558], [1.544, 4.822, 26.518], [6.806, 4.517, 22.428], [8.548, 6.191, 25.042], [6.789, 9.788, 22.414], [8.539, 0.672, 22.894], [4.405, 6.326, 15.628], [1.553, 1.904, 21.294], [3.302, 4.519, 22.412], [8.547, 4.82, 26.514], [3.305, 3.125, 20.893], [8.55, 1.902, 21.296], [5.048, 10.072, 26.514], [-0.219, 4.448, 22.448], [8.409, 7.218, 21.233], [3.297, 3.526, 26.142], [3.309, 0.666, 20.937], [9.04, 3.455, 17.129], [4.663, 0.454, 15.463], [1.167, 0.992, 15.346], [2.357, 3.093, 18.328], [8.975, 8.857, 16.844], [8.83, 2.696, 17.964], [4.638, 4.23, 14.656], [8.611, 1.906, 18.794], [1.112, 6.471, 14.898], [6.199, 4.997, 17.847], [2.95, 10.254, 17.65], [0.743, 7.527, 15.189], [5.214, 6.856, 18.824], [9.817, 5.566, 20.695], [0.933, 2.001, 15.877], [9.181, 6.803, 19.026], [5.679, 0.66, 18.468], [7.175, 3.858, 12.982], [5.721, 5.914, 18.354], [-0.192, 3.038, 20.931], [8.217, 8.127, 16.346], [2.625, 7.959, 17.645], [7.725, 0.448, 14.968], [4.519, 5.275, 15.145], [4.642, 1.524, 15.906], [0.894, 6.346, 19.337], [4.662, 9.879, 15.016], [6.796, 0.642, 20.933], [2.787, 9.101, 17.655], [6.878, 2.957, 12.307], [1.636, 2.316, 18.821], [1.478, 5.415, 14.583], [-0.345, 6.235, 19.582], [9.732, 9.595, 17.327], [3.044, 3.846, 17.789]]}, "run_times": ["melt and quench of 2 cells with the learned potential PET-MAD, 64 runs (180 atoms): 2,877 to 6,051 s each on 4 vCPUs (AMD EPYC, Intel Xeon).", "r²SCAN relaxation, 117 runs (180 atoms): 285 to 1,718 s each on 16 vCPUs (AMD EPYC, Intel Xeon).", "HSE06 single point, 3 runs (180 atoms): 545 to 676 s each on 16 vCPUs (AMD EPYC).", "r²SCAN relaxation, 4 runs (180 atoms): 902 to 1,943 s each on 16 vCPUs (AMD EPYC, Intel Xeon)."]}